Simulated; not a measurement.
{"formula": "Pd5Pt3", "space_group": "R-3m", "property": "orbital make-up of the electronic states", "method": {"name": "r²SCAN, with Löwdin's projections of the states", "program": "our DFT code", "known_error": "In our tests on 61 crystals, our DFT code and VASP agreed within 0.05 eV on a centre and 1 point on a share nine times in ten, but another choice of orbitals often changes a share by 10 to 60% of itself, and typically moves a centre by 0.1 eV, or by 0.3 for an early metal's d and 0.7 for a metal's p."}, "notes": ["Our DFT code projects the states on free atoms' orbitals, made orthogonal by Löwdin's method, and our own script averages over energy, so counts and shares are approximate.", "A shell's centre is the mean energy of the middle 80% of its filled states, over all its element's atoms, and its marks are the means around their 10% and 90% points. Its count includes its share of the bonds, so a formally empty shell has one too.", "Energies are from the Fermi level, and states are counted down to −12 eV. A shell may have gaps between its marks, so its centre is a mean and needn't be a level. Weight in a distant band can pull a mark far out, and the centre too.", "Densities of states are of both spins, and are converged to about 5%, except beside narrow peaks and in dips. Those at the Fermi level are averaged over about 0.1 eV, so beside a steep edge they take in its tail.", "The rest of the states lies in shells that aren't named, such as most elements' outer s, or in no orbital, as between the atoms. Most metals' empty p shells aren't projected on, so their neighbours' counts and shares take in part of that weight.", "These states are calculated without spin–orbit coupling, which would split Pt 5d."], "caution": "The crystal's structure or ground state is in some doubt; see the notes after the results.", "structure": {"cell": {"a": 5.535, "c": 13.616}, "sites": [["Pd", "3a", 0, 0, 0], ["Pd", "3b", 0, 0, 0.5], ["Pd", "9d", 0.5, 0, 0.5], ["Pt", "9e", 0.5, 0, 0]], "relaxed_in": "r²SCAN", "starting_structure": "a calculated one from the Alexandria database"}, "values": {"filled_shells": {"Pd 4d": {"electrons_per_atom": 9.2, "centre_eV": -2.7, "lower_mark_eV": -5.1, "upper_mark_eV": -0.6}, "Pt 5d": {"electrons_per_atom": 8.9, "centre_eV": -3.19, "lower_mark_eV": -5.5, "upper_mark_eV": -0.6}}, "states_at_the_fermi_level_per_eV_per_atom": 1.69, "mean_states_per_eV_per_atom_in_ranges_from_the_fermi_level": {"−1.5 to 0 eV": 1.59, "−0.3 to 0 eV": 1.61, "0 to 0.3 eV": 1.18, "0 to 1.5 eV": 0.51}, "shares_at_the_fermi_level_percent": {"Pd 4d": 60, "Pt 5d": 35, "the rest": 5}, "states_at_the_fermi_level_per_eV_per_atom_of_its_element": {"Pd 4d": 1.63, "Pt 5d": 1.58}}, "ground_state": {"method": "r²SCAN", "program": "our DFT code", "energy_above_hull_meV_per_atom": 0, "magnetic_order": "ferromagnetic", "kind_of_order_is_decided_in_this_method": false}, "notes_on_the_results": {"notes": ["Within 1.5 eV of the Fermi level the density of states, per eV and atom and averaged over about 0.1 eV, is highest (1.87) at −0.40 eV. Within 1.5 eV of the Fermi level it is lowest (0.22) at +0.90 eV.", "The remaining notes are on the crystal's structure and ground state.", "The magnetic order is undecided, since the lowest states are too close to rank with confidence. DFT often gives a metal weak moments that the real one lacks, so this one's may not be real.", "Spin–orbit coupling takes the ground state's largest spin moment from 0.38 to 0.23 μB."]}, "run_times": {"this_property": ["Our DFT code, r²SCAN single point with density of states, 2 runs (8 atoms, 15×15×15 k-mesh for the density of states, spin-polarised): 58 s (12×12×12 k-mesh) and 73 s (8×8×8 k-mesh) on 16 vCPUs (AMD EPYC)."]}}